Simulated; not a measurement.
{"reaction": "[In(H₂O)₆]³⁺ + C₁₀H₈N₂ ⇌ [In(C₁₀H₈N₂)(H₂O)₄]³⁺ + 2 H₂O", "what": "Binding of C₁₀H₈N₂, to give In(III) with 1 × 2,2′-bipyridine, at a net charge of +3", "ligand": {"name": "2,2′-bipyridine", "as_a_neutral_molecule": "C₁₀H₈N₂", "SMILES_without_its_movable_protons,_and_with_its_donors_numbered": "[n:1]1ccccc1-c1cccc[n:2]1"}, "about": "An equilibrium in water at 25 °C and infinite dilution, of the sort that decides what wet etches, cleans and polishes dissolve and keep in solution. A complex here has one central atom, and is given in its lowest form found, with whatever number of bound waters that has. Ions and ligands are crossed to fill series, so many of these species would really precipitate, polymerise or react further, or form too slowly to be seen, and none of that is considered.", "series": ["Binding of C₁₀H₈N₂, to give M(III) with 1 × 2,2′-bipyridine, at a net charge of +3", "Binding of L, with a charge of 0, to give In(III) with 1 × L, at a net charge of +3", "Binding of C₁₀H₈N₂, to give In(III) with n × 2,2′-bipyridine, at a net charge of +3"], "method": {"solvent": "There are two models of the water, both inside a continuum. The fuller one gives each solute 12 explicit outer waters, beyond any that are bound to its centre. The other has no outer waters. The continuum has no hydrogen bonds, and hydrates small or highly charged ions too weakly, so without outer waters a reaction that neutralises charge is often too favourable by many powers of ten.", "structures": "The learned potential OrbMol-v2, with a cheap continuum and corrections from DFT, searched the number of bound waters, the donors, the protons' places, the shape and the conformation. The lowest forms were then relaxed in B3LYP-D4 by PySCF, in C-PCM water with SMD's radii, with def2-SVP on H to F, def2-TZVP on heavier atoms (less the main groups' f functions), and diffuse functions on N, chalcogens and halogens. They were ranked by their free energy in ωB97M-V, the main method, less 8 kJ/mol for each bound water, which is our estimate of its gain from outer waters. The lowest was given outer waters, as were any close second and any likely form with one or two more bound waters, which may last only among outer ones. The lowest of those was then taken, by that method and the potential's vibrations, or by DFT's own where those were in doubt. It's used in every method. The model with no outer waters uses the form from which that cluster was begun, which needn't be its own lowest. Except under its clusters, a species is described below as it is with no outer waters.", "outer_waters": "The learned potential searched about 250 arrangements of the outer waters on that form, and B3LYP-D4 relaxed the whole of the likeliest cluster in which the solute keeps its protons and ligands. Its vibrations are from one-sided differences of DFT's forces, less the potential's estimate of their anharmonic error. A solute X has the chemical potential of X(H₂O)₁₂, less that of (H₂O)₁₂ at a twelfth of the liquid's concentration. One minimum so stands for the liquid's many arrangements. Bound waters may come off as it relaxes, which leaves more than 12 outer ones, and those further ones are subtracted at water's own chemical potential. The solute's conformation isn't searched again among the waters, so it may keep an inner hydrogen bond that they would really open. A free ligand, or an ion with only water's ligands, usually has the mean of two or three independent searches. Any CCSD(T) value with outer waters is ωB97M-V's, plus what CCSD(T) changes in the reaction without them, in which each proton is for this counted as H₃O⁺ less H₂O. There is none if a species has another form among the waters.", "free_energies": "All methods share the terms for nuclear motion: a rigid rotor with B3LYP-D4's unscaled harmonic vibrations, from differences of its forces, with Grimme's free-rotor entropy for modes under about 100 cm⁻¹. Small imaginary wavenumbers, which waters' nearly free turns often give, count as real. The terms include the spin's multiplicity and the symmetry number, which for a complex and its clusters is that of its donors on the nearest ideal polyhedron, halved if it's chiral and its ligand isn't. A linear complex has the whole molecule's, if that is larger. Other forms, conformers and orbital degeneracy aren't counted. Solutes are at 1 mol/L, and water is the pure liquid.", "energies": "Final energies are single points by PySCF, in the def2-TZVPD basis with density fitting, in SMD's continuum of water at 25 °C, with SMD18's radii for Br and I and at least 2 Å for each metal. Elements past Kr have def2's scalar-relativistic core potentials, and there is no other relativity, no spin–orbit coupling and no counterpoise correction. The second continuum is C-PCM, with 1.2 times the van der Waals radii (1.32 Å for H, and at least 2.4 Å for metals) and no surface tensions. The values in a vacuum are on the same structures. There most ions with two or more negative charges don't bind their last electrons, which only the basis holds in.", "water": "With outer waters, a water molecule's chemical potential is the step from (H₂O)₁₂ to (H₂O)₁₃, by the means of about 16 searches of each. Without them, it's that of one molecule in the continuum, at 55.34 mol/L.", "properties": "Charges, spins and Wiberg's bond orders are of ωB97M-V's orbitals in SMD, in intrinsic atomic orbitals that are built on the free atoms' Hartree–Fock orbitals. The frontier levels are that calculation's too, where the lowest empty one is often a diffuse state, and the dipole is about the centre of mass.", "tests": "Of 464 species that were searched again with twice the starts, 13 came out over 14 kJ/mol lower with outer waters, which is 2.5 powers of ten in a constant, and 13 as much higher. The largest fall was 25 kJ/mol. Of 925 searches of outer waters on ions that had several, 1 ended over 25 kJ/mol above their middle one, or the lower of two. Such a stray is left out, but wouldn't be noticed in a complex with a ligand, which nearly always has only one. In 189 reactions with no outer waters, ωB97M-V/def2-QZVPPD was 2.9 kJ/mol from the main method on average (4.2% of their free energies' mean size). In 189 reactions with no outer waters, ωB97M-V by Psi4 was 0.9 kJ/mol from the main method on average (1.3% of their free energies' mean size).", "runs": "The runs below include those on rival forms, whose warnings needn't apply to the forms that are used."}, "results": [{"model": "with 12 outer waters", "equation": "[In(H₂O)₆]³⁺ + C₁₀H₈N₂ ⇌ [In(C₁₀H₈N₂)(H₂O)₄]³⁺ + 2 H₂O", "known_error": "Against 553 binding constants that were measured, or follow from measured constants, ωB97M-V's values with 12 outer waters were 2.5 powers of ten off on average (50% of their mean size), with a mean error of +1.8. The other methods' average misses were: PBE0-D3(BJ) 3.3, r²SCAN-D4 2.9, CCSD(T) 2.5 (on 131). Between like-charged cases that differ only in the ion or the ligand, the 2741 changes were off by 67% of their measured mean size, and 92% of the 1754 of a power of ten or more had the right sign. Within one oxidation state, the 2708 changes were off by 67% of their measured mean size, and 92% of the 1736 of a power of ten or more had the right sign. The check of ωB97M-V, whose marks were 2 powers of ten, 50% and 85%, was missed. For the 172 with a ligand that we class, like this one, as binding by two donors, the mean error was +2.3, with a standard deviation of 1.8. For the 17 with this ion, the mean error was +0.4, with a standard deviation of 2.4. For the 3 with this ligand, the mean error was +3.6. Too few have this case's charges to give an error for those.", "scatter": "Independent searches of one solute's outer waters scatter by about 6 kJ/mol, which here is a standard deviation of about 1.4 in the value.", "log₁₀ K of binding": {"ωB97M-V": 7.8, "PBE0-D3(BJ)": 9.5, "r²SCAN-D4": 7.8}, "agreement": "The 3 methods agree in sign, and span 1.7, or 22% of ωB97M-V's value. They share the structures and the model of the water, whose errors aren't in that spread."}, {"model": "with no outer waters", "equation": "[In(H₂O)₆]³⁺ + C₁₀H₈N₂ ⇌ [In(C₁₀H₈N₂)(H₂O)₄]³⁺ + 2 H₂O", "known_error": "Against 553 binding constants that were measured, or follow from measured constants, ωB97M-V's values with no outer waters were 9.3 powers of ten off on average (185% of their mean size), with a mean error of +9.3. The other methods' average misses were: PBE0-D3(BJ) 10.0, r²SCAN-D4 10.1, LC-ωPBE-D3(BJ) 10.4, CCSD(T) 9.1 (on 188). Between like-charged cases that differ only in the ion or the ligand, the 2741 changes were off by 121% of their measured mean size, and 93% of the 1754 of a power of ten or more had the right sign. Within one oxidation state, the 2708 changes were off by 120% of their measured mean size, and 93% of the 1736 of a power of ten or more had the right sign. The check of ωB97M-V, whose marks were 2 powers of ten, 50% and 85%, was missed. For the 172 with a ligand that we class, like this one, as binding by two donors, the mean error was +9.8, with a standard deviation of 4.6. For the 17 with this ion, the mean error was +11.2, with a standard deviation of 5.1. For the 3 with this ligand, the mean error was +4.7. Too few have this case's charges to give an error for those.", "log₁₀ K of binding": {"ωB97M-V": 12.0, "PBE0-D3(BJ)": 13.8, "r²SCAN-D4": 12.4, "LC-ωPBE-D3(BJ)": 14.4}, "agreement": "The 4 methods agree in sign, and span 2.4, or 20% of ωB97M-V's value. They share the structures and the model of the water, whose errors aren't in that spread.", "in_another_continuum": {"ωB97M-V in C-PCM": 16.1}}], "free_energy's_parts_kJ_per_mol": {"ωB97M-V energy in a vacuum": -361.3, "ωB97M-V SMD solvation": 299.2, "B3LYP-D4 nuclear motion, with spin and symmetry": -6.3, "total with no outer waters": -68.4, "ωB97M-V change to the model with outer waters": 23.9, "total with 12 outer waters": -44.6}, "species": [{"species": "[In(H₂O)₆]³⁺", "spin": "singlet", "coordination_number": 6, "shape": "octahedral", "bonds_to_the_centre": [{"donor": "H₂O", "B3LYP-D4_lengths_Å": [2.191, 2.192, 2.193, 2.193, 2.197, 2.199], "ωB97M-V_bond_orders": [0.33, 0.33, 0.33, 0.33, 0.33, 0.33]}], "ωB97M-V_charges_e": {"In": 1.79, "H₂O, on average": 0.2}, "most_positive_proton": {"on": "O", "ωB97M-V_charge_e": 0.451, "B3LYP-D4_bond_length_Å": 0.974}, "ωB97M-V_levels_eV": {"highest filled": -13.05, "lowest empty": -0.287}, "ωB97M-V_dipole_D": 6.04, "ωB97M-V_SMD_solvation_energy_kJ_per_mol": -1974.4, "B3LYP-D4_zero_point_energy_kJ_per_mol": 389.9, "symmetry_number": 24, "searched": {"relaxations by the learned potential": 264, "constitutions ranked by DFT": 9, "forms that DFT began to relax": 6}, "other_forms": [{"form": "[In(H₂O)₇]³⁺", "spin": "singlet", "shape": "capped trigonal prismatic", "donors": {"H₂O": 7}, "free_energy_above_it_with_no_outer_waters_kJ_per_mol": {"ωB97M-V": 15.3, "PBE0-D3(BJ)": 21.7, "r²SCAN-D4": 11.4, "LC-ωPBE-D3(BJ)": 23.9}}, {"form": "[In(H₂O)₈]³⁺", "spin": "singlet", "shape": "square antiprismatic", "donors": {"H₂O": 8}, "free_energy_above_it_with_no_outer_waters_kJ_per_mol": {"ωB97M-V": 23.5, "PBE0-D3(BJ)": 35.5, "r²SCAN-D4": 18.6, "LC-ωPBE-D3(BJ)": 40.1}}], "forms_compared_with_outer_waters": {"about": "Each is from its own search, and as DFT left it. Their free energies are by ωB97M-V and the learned potential's vibrations, and are unsure by about 10 kJ/mol. ", "forms": [{"form": "[In(H₂O)₆]³⁺", "spin": "singlet", "shape": "octahedral", "donors": {"H₂O": 6}, "free_energy_kJ_per_mol": 0}, {"form": "[In(H₂O)₈]³⁺", "spin": "singlet", "shape": "dodecahedral", "donors": {"H₂O": 8}}]}, "its_clusters_with_outer_waters": [{"hydrogen_bonds_given_to_the_outer_waters": 12, "hydrogen_bonds_taken_from_them": 3, "ωB97M-V_charge_on_them_e": 0.91, "B3LYP-D4_bonds_to_the_centre_Å": {"H₂O": [2.196, 2.199, 2.2, 2.203, 2.204, 2.215]}, "ωB97M-V_chemical_potential_less_that_with_no_outer_waters_kJ_per_mol": -68.6}, {"hydrogen_bonds_given_to_the_outer_waters": 12, "hydrogen_bonds_taken_from_them": 2, "ωB97M-V_charge_on_them_e": 0.98, "B3LYP-D4_bonds_to_the_centre_Å": {"H₂O": [2.168, 2.185, 2.198, 2.198, 2.219, 2.233]}, "ωB97M-V_chemical_potential_less_that_with_no_outer_waters_kJ_per_mol": -74.7}]}, {"species": "C₁₀H₈N₂", "spin": "singlet", "ωB97M-V_most_negative_donor's_charge_e": -0.4, "ωB97M-V_levels_eV": {"highest filled": -8.95, "lowest empty": 0.47}, "ωB97M-V_dipole_D": 5.25, "ωB97M-V_SMD_solvation_energy_kJ_per_mol": -44.4, "B3LYP-D4_zero_point_energy_kJ_per_mol": 414.4, "symmetry_number": 2, "searched": {"relaxations by the learned potential": 176, "constitutions ranked by DFT": 1, "forms that DFT began to relax": 2}, "its_clusters_with_outer_waters": [{"hydrogen_bonds_given_to_the_outer_waters": 0, "hydrogen_bonds_taken_from_them": 2, "ωB97M-V_charge_on_them_e": -0.2, "ωB97M-V_chemical_potential_less_that_with_no_outer_waters_kJ_per_mol": 11.1}, {"hydrogen_bonds_given_to_the_outer_waters": 0, "hydrogen_bonds_taken_from_them": 2, "ωB97M-V_charge_on_them_e": -0.2, "ωB97M-V_chemical_potential_less_that_with_no_outer_waters_kJ_per_mol": 5.3}, {"hydrogen_bonds_given_to_the_outer_waters": 0, "hydrogen_bonds_taken_from_them": 2, "ωB97M-V_charge_on_them_e": -0.19, "ωB97M-V_chemical_potential_less_that_with_no_outer_waters_kJ_per_mol": 10.2}]}, {"species": "[In(C₁₀H₈N₂)(H₂O)₄]³⁺", "spin": "singlet", "coordination_number": 6, "shape": "octahedral", "opposite_each_other": ["H₂O and H₂O", "H₂O and ring N of C₁₀H₈N₂", "H₂O and ring N of C₁₀H₈N₂"], "bonds_to_the_centre": [{"donor": "ring N of C₁₀H₈N₂", "B3LYP-D4_lengths_Å": [2.215, 2.215], "ωB97M-V_bond_orders": [0.37, 0.38]}, {"donor": "H₂O", "B3LYP-D4_lengths_Å": [2.213, 2.215, 2.228, 2.235], "ωB97M-V_bond_orders": [0.32, 0.32, 0.31, 0.3]}], "ωB97M-V_charges_e": {"In": 1.66, "C₁₀H₈N₂": 0.56, "H₂O, on average": 0.19}, "most_positive_proton": {"on": "O", "ωB97M-V_charge_e": 0.448, "B3LYP-D4_bond_length_Å": 0.974}, "ωB97M-V_levels_eV": {"highest filled": -9.586, "lowest empty": -0.726}, "ωB97M-V_dipole_D": 14.54, "ωB97M-V_SMD_solvation_energy_kJ_per_mol": -1658.0, "B3LYP-D4_zero_point_energy_kJ_per_mol": 683.8, "symmetry_number": 2, "searched": {"relaxations by the learned potential": 220, "constitutions ranked by DFT": 11, "forms that DFT began to relax": 9}, "other_forms": [{"form": "[In(C₁₀H₈N₂)(H₂O)₅]³⁺", "spin": "singlet", "shape": "capped trigonal prismatic", "donors": {"ring N of C₁₀H₈N₂": 2, "H₂O": 5}, "free_energy_above_it_with_no_outer_waters_kJ_per_mol": {"ωB97M-V": 14.0, "PBE0-D3(BJ)": 21.0, "r²SCAN-D4": 11.4, "LC-ωPBE-D3(BJ)": 22.4}}], "B3LYP-D4_harmonic_wavenumbers_cm⁻¹": "32i 38 52 62 76 84 91 94 115 128 135 142 148 156 174 184 197 240 249 312 340 355 374 379 417 427 453 467 469 476 486 501 563 647 659 665 668 677 680 683 753 759 781 782 841 922 926 1005 1009 1048 1049 1051 1054 1058 1086 1095 1125 1141 1161 1176 1302 1320 1323 1349 1364 1457 1476 1507 1533 1576 1580 1581 1584 1621 1635 1649 1665 3212 3212 3224 3225 3233 3234 3242 3252 3713 3716 3720 3724 3786 3792 3794 3798", "B3LYP-D4_atoms_Å": "In 0.000 0.000 0.000; N -1.880 1.138 0.274; C -1.959 2.476 0.212; C -3.170 3.140 0.384; C -4.316 2.380 0.623; C -4.221 0.989 0.685; C -2.976 0.381 0.505; C -2.784 -1.094 0.556; C -3.834 -1.985 0.789; C -3.571 -3.355 0.826; C -2.267 -3.812 0.631; C -1.265 -2.874 0.402; N -1.529 -1.560 0.367; H -1.028 3.011 0.022; H -3.205 4.229 0.329; H -5.284 2.865 0.762; H -5.110 0.390 0.871; H -4.849 -1.622 0.941; H -4.385 -4.059 1.008; H -2.022 -4.874 0.653; H -0.228 -3.172 0.241; O 1.298 1.759 -0.357; O 0.610 0.086 2.141; O -0.266 -0.077 -2.218; O 1.701 -1.373 -0.349; H 2.000 1.899 0.303; H 1.732 1.780 -1.229; H 0.248 0.841 2.638; H 1.570 0.091 2.303; H -0.538 0.760 -2.634; H 0.511 -0.386 -2.717; H 1.880 -2.011 0.365; H 2.543 -0.915 -0.521", "forms_compared_with_outer_waters": {"about": "Each is from its own search, and as DFT left it. Their free energies are by ωB97M-V and the learned potential's vibrations, and are unsure by about 10 kJ/mol. ", "forms": [{"form": "[In(C₁₀H₈N₂)(H₂O)₄]³⁺", "spin": "singlet", "shape": "octahedral", "donors": {"ring N of C₁₀H₈N₂": 2, "H₂O": 4}, "free_energy_kJ_per_mol": 0}, {"form": "[In(C₁₀H₈N₂)(H₂O)₅]³⁺", "spin": "singlet", "shape": "capped trigonal prismatic", "donors": {"ring N of C₁₀H₈N₂": 2, "H₂O": 5}, "free_energy_kJ_per_mol": 29}]}, "its_clusters_with_outer_waters": [{"hydrogen_bonds_given_to_the_outer_waters": 8, "hydrogen_bonds_taken_from_them": 0, "ωB97M-V_charge_on_them_e": 0.73, "B3LYP-D4_bonds_to_the_centre_Å": {"ring N of C₁₀H₈N₂": [2.243, 2.254], "H₂O": [2.178, 2.189, 2.204, 2.216]}, "ωB97M-V_chemical_potential_less_that_with_no_outer_waters_kJ_per_mol": -57.0}], "the_first_cluster's_B3LYP-D4_atoms_Å": "In 0.000 0.000 0.000; N -1.832 1.287 0.128; C -1.786 2.627 0.137; C -2.942 3.398 0.229; C -4.170 2.741 0.317; C -4.208 1.347 0.306; C -3.010 0.632 0.207; C -2.961 -0.856 0.179; C -4.109 -1.651 0.245; C -3.979 -3.039 0.211; C -2.710 -3.609 0.111; C -1.608 -2.760 0.048; N -1.742 -1.428 0.081; H -0.796 3.078 0.068; H -2.871 4.486 0.234; H -5.099 3.309 0.394; H -5.162 0.828 0.374; H -5.096 -1.199 0.321; H -4.869 -3.670 0.261; H -2.567 -4.690 0.081; H -0.590 -3.146 -0.030; O 1.357 1.703 -0.047; O 0.089 -0.129 2.210; O -0.074 -0.021 -2.188; O 1.499 -1.613 -0.099; H 1.919 1.869 0.761; H 1.983 1.773 -0.820; H 0.228 0.746 2.681; H 0.824 -0.727 2.496; H -0.152 0.895 -2.583; H 0.712 -0.449 -2.636; H 1.746 -1.894 0.819; H 2.348 -1.297 -0.513; O 6.332 -1.449 -1.132; H 6.599 -1.318 -0.194; H 6.495 -2.387 -1.314; O 2.965 2.115 2.054; H 3.566 2.868 1.950; H 3.527 1.298 1.995; O 0.568 2.208 3.355; H 1.500 2.270 3.040; H 0.620 2.178 4.322; O 2.058 -1.035 -3.411; H 1.970 -1.947 -3.782; H 2.747 -1.073 -2.713; O -0.144 2.382 -3.340; H 0.694 2.229 -3.834; H 0.062 3.081 -2.701; O 2.189 -1.807 2.506; H 3.036 -1.311 2.361; H 2.384 -2.550 3.096; O 4.208 -0.240 1.647; H 4.022 -0.362 0.690; H 5.171 -0.426 1.735; O 3.227 1.926 -1.947; H 3.796 2.704 -1.846; H 2.949 1.897 -2.896; O 2.224 1.484 -4.429; H 2.689 1.618 -5.269; H 2.194 0.508 -4.270; O 1.698 -3.525 -4.480; H 2.506 -3.935 -4.828; H 1.361 -4.164 -3.831; O 3.745 -0.641 -1.170; H 4.681 -0.963 -1.237; H 3.728 0.309 -1.436; O 6.904 -0.888 1.561; H 7.563 -0.186 1.687; H 7.209 -1.621 2.119"}], "run_times": ["a search by a learned potential (OrbMol-v2, with a cheap continuum), with single points by B3LYP-D4 in C-PCM water in PySCF, 3 runs (3 to 25 atoms): 18 to 353 s each on 8 vCPUs (AMD EPYC).", "relaxation of the likeliest forms by B3LYP-D4 in C-PCM water, in PySCF, 3 runs (19 to 25 atoms): 99 to 591 s each on 8 vCPUs (AMD EPYC, Intel Xeon).", "a search by a learned potential (OrbMol-v2, with a cheap continuum), with single points and forces by B3LYP-D4 in C-PCM water in PySCF (25 atoms): 411 s on 8 vCPUs (AMD EPYC).", "relaxation of the likeliest forms by B3LYP-D4 in C-PCM water, in PySCF (3 atoms): 17 s on 4 vCPUs (AMD EPYC).", "vibrations by B3LYP-D4 in C-PCM water, in PySCF (3 atoms): 5 s on 4 vCPUs (AMD EPYC).", "def2-TZVPD single points in PySCF, in four functionals in SMD water, and in ωB97M-V also in C-PCM and a vacuum, 7 runs (3 to 25 atoms): 11 to 590 s each on 4 vCPUs (AMD EPYC, Intel Xeon).", "vibrations by B3LYP-D4 in C-PCM water, in PySCF, 4 runs (19 to 25 atoms): 238 to 566 s each on 16 vCPUs (AMD EPYC, Intel Xeon).", "a search of outer waters by a learned potential (OrbMol-v2, with a cheap continuum), 9 runs (55 to 72 atoms): 778 to 2,453 s each on 32 vCPUs (AMD EPYC, Intel Xeon).", "relaxation with outer waters by B3LYP-D4 in C-PCM water, in PySCF, 7 runs (55 to 61 atoms): 706 to 1,228 s each on 16 vCPUs (AMD EPYC, Intel Xeon).", "def2-TZVPD single points in PySCF, in three functionals in SMD water, 2 runs (55 atoms): 1,072 to 1,727 s each on 16 vCPUs (AMD EPYC).", "def2-TZVPD single points in PySCF, in three functionals in SMD water, 5 runs (56 to 61 atoms): 689 to 1,000 s each on 32 vCPUs (AMD EPYC, Intel Xeon).", "vibrations with outer waters by B3LYP-D4 in C-PCM water, in PySCF, 15 runs (55 to 69 atoms): 1,533 to 5,559 s each on 32 vCPUs (AMD EPYC, Intel Xeon).", "a search by a learned potential (OrbMol-v2, with a cheap continuum), with single points and forces by B3LYP-D4 in C-PCM water in PySCF (39 atoms): 1,161 s on 16 vCPUs (AMD EPYC).", "relaxation of the likeliest forms by B3LYP-D4 in C-PCM water, in PySCF (39 atoms): 1,331 s on 16 vCPUs (AMD EPYC).", "def2-TZVPD single points in PySCF, in four functionals in SMD water, and in ωB97M-V also in C-PCM and a vacuum, 4 runs (33 to 36 atoms): 1,306 to 1,851 s each on 8 vCPUs (AMD EPYC).", "vibrations by B3LYP-D4 in C-PCM water, in PySCF, 2 runs (33 to 36 atoms): 1,044 to 1,275 s each on 32 vCPUs (AMD EPYC).", "relaxation with outer waters by B3LYP-D4 in C-PCM water, in PySCF, 2 runs (69 to 72 atoms): 1,309 to 1,491 s each on 32 vCPUs (AMD EPYC).", "def2-TZVPD single points in PySCF, in three functionals in SMD water, 2 runs (69 to 72 atoms): 1,272 to 1,856 s each on 60 vCPUs (AMD EPYC, Intel Xeon)."]}